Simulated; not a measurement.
{"series": "Films of Ru(0001) that are strained to match atom for atom, between two crystals of Cu(111)", "what_changes": "the film's thickness", "about": "These values are gathered from the members' own records, and the series may have further members that aren't given here. A pair of members is compared in the methods that have both. The methods disagree on it if two put it in opposite orders, each by more than any stated margin, and it's otherwise too close to tell if one is within that margin. Signs are counted likewise. A percentage is null where the mean size is within the margin. Agreement between methods doesn't show that they're right.", "quantities": [{"quantity": "the specific resistance at 300 K, in fΩ m²", "methods_and_checks": ["Landauer transmission at zero bias between perfect leads, by plane-wave DFT, with every method on one structure. The value is 1/G − (1/G₁ + 1/G₂)/2, where G₁ and G₂ are the ballistic conductances of the two leads alone. This method missed its lab check. On sharp joins of 27 pairs of elemental metals, the main method differed from the resistances measured in cold, mostly sputtered multilayers by a factor of 1.8 on average, with 16 too high, and several off by over threefold. A magnet counted by a quarter of the sum of its two spins' resistances. Without the 4 pairs that mix most in those samples the mean factor was 1.6. Where two pairs' measurements differ by over 75%, it ordered them rightly 83% of the time. Through a layer of h-BN it was many orders of magnitude under the one measurement, whose transferred sheet may not have been in clean contact. We found no usable measurement for a conducting liner, a residue or a compound's join."], "members": [{"member": "1 atomic plane of Ru(0001)", "note": "4:4:4 cells of Cu:Ru:Cu, with their closest rows 0° apart and strains of up to 6.5%. r²SCAN's resistance is with spin, and with moments of up to 0.4 μB at or near the film. Without spin the same structure has 0.365 fΩ m² (5% more). PBEsol and LDA lost those moments, which may be an artefact of r²SCAN, so the value without spin is the one to compare across methods. In PBEsol and LDA: some or all of the moments that the run started with faded. The largest moment between the leads is 0.4 μB in r²SCAN, 0.0 μB in PBEsol and 0.0 μB in LDA. Other forms, in r²SCAN: 0.386 (0.02 J/m² higher).", "r²SCAN": 0.347, "PBEsol": 0.346, "LDA": 0.348}, {"member": "2 atomic planes of Ru(0001)", "note": "4:4:4 cells of Cu:Ru:Cu, with their closest rows 0° apart and strains of up to 6.5%. The Ru is buckled or distorted, with its atoms 0.5 Å from its crystal's sites on average, and up to 0.5 Å.", "r²SCAN": 0.854, "PBEsol": 0.852, "LAK": 0.856}], "agreement": {"margin": 0.02, "all methods": {"on_each_member's_sign": {"agree": 2, "disagree": 0}, "on_each_pair's_order": {"agree": 1, "disagree": 0}}, "PBEsol against r²SCAN": {"on_each_member's_sign": {"agree": 2, "disagree": 0}, "on_each_pair's_order": {"agree": 1, "disagree": 0}, "mean_difference": -0.0015, "mean_absolute_difference_as_percent_of_the_mean_size": 0.2, "mean_absolute_difference_in_changes_between_members_as_percent_of_their_mean_size": 0.2}}}, {"quantity": "the work of adhesion (the least, where several interfaces were parted), in J/m²", "methods_and_checks": ["Plane-wave DFT, at 0 K, with the other methods as single points. Works of adhesion missed our lab check, on 12 similar pairs, nearly all with Cu. Clean cells at 0 K differed from the measurements, most of which were made hot, by 99% of their size on average (10 too high)."], "members": [{"member": "1 atomic plane of Ru(0001)", "note": "4:4:4 cells of Cu:Ru:Cu, with their closest rows 0° apart and strains of up to 6.5%.", "r²SCAN": 3.68, "PBEsol": 3.93, "RPBE": 2.93}, {"member": "2 atomic planes of Ru(0001)", "note": "4:4:4 cells of Cu:Ru:Cu, with their closest rows 0° apart and strains of up to 6.5%. The Ru is buckled or distorted, with its atoms 0.5 Å from its crystal's sites on average, and up to 0.5 Å.", "r²SCAN": 3.53, "PBEsol": 3.79, "RPBE": 2.75}], "agreement": {"margin": 0.05, "all methods": {"on_each_member's_sign": {"agree": 2, "disagree": 0}, "on_each_pair's_order": {"agree": 1, "disagree": 0}}, "PBEsol against r²SCAN": {"on_each_member's_sign": {"agree": 2, "disagree": 0}, "on_each_pair's_order": {"agree": 1, "disagree": 0}, "mean_difference": 0.255, "mean_absolute_difference_as_percent_of_the_mean_size": 7.1, "mean_absolute_difference_in_changes_between_members_as_percent_of_their_mean_size": 6.7}, "RPBE against r²SCAN": {"on_each_member's_sign": {"agree": 2, "disagree": 0}, "on_each_pair's_order": {"agree": 1, "disagree": 0}, "mean_difference": -0.765, "mean_absolute_difference_as_percent_of_the_mean_size": 21.2, "mean_absolute_difference_in_changes_between_members_as_percent_of_their_mean_size": 20.0}}}]}